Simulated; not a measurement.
{"formula": "La2SiO5", "space_group": "C2/c", "property": "band gap under pressure", "method": {"name": "r²SCAN, from cells of slightly less and more volume with the shape and atoms relaxed, at 0 K", "program": "dft", "known_error": "In our tests of r²SCAN on nine mostly stiff crystals without moments, the gap's dE/d ln V was on average 1.0 eV from the measured one and its dE/dP 7 meV per GPa, though a soft crystal's error per GPa can be many times that."}, "notes": ["The remaining notes are on the crystal's structure and ground state.", "The gap in r²SCAN is typically 20 to 30% too narrow, by our tests."], "caution": "Some of these results are doubtful; see the notes after them.", "structure": {"cell": {"a": 11.433, "b": 11.853, "c": 11.655, "beta": 98.8}, "sites": [["La", "8f", 0.0253, 0.1383, 0.4294], ["La", "8f", 0.1411, 0.3571, 0.9302], ["La", "8f", 0.1915, 0.3327, 0.2575], ["Si", "4e", 0, 0.8725, 0.25], ["Si", "8f", 0.1683, 0.4023, 0.5595], ["O", "4e", 0, 0.248, 0.25], ["O", "8f", 0.0217, 0.0514, 0.637], ["O", "8f", 0.0595, 0.3123, 0.5389], ["O", "8f", 0.1155, 0.2077, 0.7898], ["O", "8f", 0.1293, 0.4818, 0.1197], ["O", "8f", 0.1659, 0.22, 0.0767], ["O", "8f", 0.2047, 0.4439, 0.4344], ["O", "8f", 0.2159, 0.1567, 0.3661]], "relaxed_in": "r²SCAN", "starting_structure": "a calculated one from the Materials Project"}, "values": {"gap_slope_with_pressure_meV_per_GPa": null, "gap_slope_with_log_volume_eV": null, "least_direct_gap_slope_with_log_volume_eV": null, "hydrostatic_bulk_modulus_GPa": null}, "ground_state": {"method": "r²SCAN", "program": "dft", "energy_above_hull_meV_per_atom": 76, "band_gap_eV": 4.5, "magnetic_order": "none"}, "notes_on_the_results": {"notes": ["Under pressure the structure rearranges, with atoms moving by up to 0.13 Å, so the numbers that follow may be far off, and don't count as results. With 2% less and more volume (steps of 0.02 in ln V), and the shape and atoms relaxed, the pressure changes by +0.99 and −1.28 GPa, which is a bulk modulus of 56.8 GPa. Each 1% of volume changes a by 0.55%, b by 0.06% and c by 0.38%, and the angles too. The r²SCAN gap changes by +20 meV when squeezed and by −16 meV when stretched, so dE/d ln V is −0.88 eV and dE/dP is 15.5 meV per GPa. The gap stays direct, so the least direct gap has nearly the same slope.", "The remaining notes are on the crystal's structure and ground state.", "The crystal lies 76 meV per atom above another structure of this formula, one from the Materials Project in space group P2_1/c."]}, "run_times": {"this_property": ["r²SCAN relaxation in a fixed cell, 9 runs (48 atoms, 72 k-points): from 44 s (2 steps) to 96 s (6 steps) on 16 vCPUs, summing to 11 min.", "r²SCAN single point with band energies, 3 runs (48 atoms, 16 k-points, bands at 26 k-points): 21 to 25 s each on 16 vCPUs (AMD EPYC), summing to 68 s.", "Together these used 3.2 vCPU-hours."]}}